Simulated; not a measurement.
{"subject": "Diffusion of one Ti adatom on Au(111) under 1.5% of biaxial compression", "series": ["Adatoms on Au(111) under 1.5% of biaxial compression, in which the adatom changes", "Ti adatoms on Au(111), under strain, in which the biaxial strain changes"], "substrate": "The cell has Au₆₄ and one adatom, in 11.42 × 11.42 Å at 60°, and is 22.6 Å high. It was cut from the fcc crystal (a = 4.101 Å in r²SCAN+rVV10), with close-packed rows along x, and its lowest 32 atoms are held. The clean slab was relaxed in each semilocal method, also from one random shake, which found nothing lower by over 0.02 eV. No other reconstruction was tried, whatever the real face does.", "method": {"r²SCAN+rVV10": "Plane-wave PAW in the DFT code, with a cutoff of 450 eV (the middle of a smooth one), 3 × 3 k-points centred on Γ, Gaussian smearing of 0.15 eV extrapolated to zero, and a dipole correction. Spin is collinear, with a free moment. Each site and saddle is converged to 0.03 eV/Å on DFT's own forces, and each saddle's DFT curvature along its path is negative or nearly zero, unless a doubt says otherwise. Forces had an SCF tolerance of 1e-6 eV an atom, which is looser than the default. Each energy had the default, and the program's search for lower electronic states.", "PBEsol": "Converged in the same way at its own lattice constant (-0.4%), with a cutoff of 420 eV. Its points began at r²SCAN+rVV10's, and it had no search of its own for other sites or paths.", "RPBE": "Converged in the same way at its own lattice constant (+2.4%), with a cutoff of 420 eV. It had a search of its own, from r²SCAN+rVV10's paths.", "search": "The learned potential PET-MAD-S v1.6.0 and then PET-OMat-S v1.0.0, corrected to this case's 36 r²SCAN+rVV10 points, proposed the structures. From 6 unlike places it found 1 site and traced 2 paths between sites, and 2 exchanges with one surface atom, of which DFT followed the lowest if it came within about 0.6 eV of the hops. Every energy here is DFT's, but which sites a saddle joins, and the stability of each point in other directions, rest on that corrected potential.", "left_out": "The energies have no zero-point or thermal part, and no spin–orbit coupling. The cell is neutral, and the surface has no defects but those named."}, "known_errors": ["No measurement on a strained, capped, alloyed or partly covered metal was compared. Against 87 measured barriers on flat faces, mostly of metals, r²SCAN+rVV10's median error is 26% (0.08 eV), more often too high than too low, which misses our mark of 20%. Between cases that share an adatom or a substrate and differ by over 0.1 eV, it has the right order in 169 of 186 pairs, with a mean error of 47% of the mean difference. The measurements have errors too, and those of different laboratories sometimes differ severalfold. On the 67 that all three have, the median errors are 25% in r²SCAN+rVV10, 26% in PBEsol and 19% in RPBE.", "Against 26 measured adsorption energies of metal atoms, nearly all on metals, r²SCAN+rVV10's median error is 26% (0.53 eV; always guessing the measured median gives 15%), and it binds too strongly in 21. That misses our mark of 10%.", "A harder search from other starts, begun on another potential, was made for 24 random cases of this sort. It changed none of 31 barriers by over 0.03 eV, and 2 more had a value in only one of the searches. Rearranged structures are only met by chance, and it met one over 0.1 eV below the usual search's lowest in 1 of those cases. In one its lowest site was 1.6 eV (20%) higher.", "In 15 random cases on flat metals, two more layers with a finer k-mesh and more vacuum changed barriers by a mean of 0.01 eV (2% of their mean size) and at most 0.03 eV, and adsorption energies by a mean of 0.04 eV (1% or less of their mean size) and at most 0.14 eV. In 1 case the larger cell gave no barrier. In one more the two cells' lowest sites were unlike structures, 2.8 eV apart.", "In 11 random cases on flat metals, a wider cell changed barriers by a mean of 0.01 eV (3% of their mean size) and at most 0.07 eV, and adsorption energies by a mean of 0.04 eV (1% of their mean size) and at most 0.11 eV. In one more the two cells' lowest sites were unlike structures, 1.1 eV apart."], "meanings": "An adsorption energy is from the clean slab and the free atom, and is negative where the atom binds. A barrier for hopping is the highest saddle on the lowest route that was found from the adatom's lowest site to a copy of it, less that site's energy. A structure counts as rearranged, and not as a site, if an atom of the slab has left its place, or if the adatom lies over 2 Å below where it would touch the slab from above (by covalent radii). In an exchange the adatom takes a surface atom's place, and that atom becomes the adatom. Its barrier also counts from the lowest site.", "doubts": ["Some of these results are doubtful; see the notes after them."], "energies_eV": {"barrier for hopping, in the easiest direction": {"r²SCAN+rVV10": 0.025, "PBEsol": 0.005, "RPBE": 0.03}, "barrier for exchange with a surface atom": {"r²SCAN+rVV10": 0.364, "PBEsol": 0.437, "RPBE": 0.119}, "adsorption energy": {"r²SCAN+rVV10": -3.562, "PBEsol": -4.16, "RPBE": -3.245}, "energy after an exchange, from the adatom's lowest site": {"r²SCAN+rVV10": -1.594}}, "not_found": ["The adsorption energy in the rearranged structure isn't given in r²SCAN+rVV10, as a structure that it uses has a whole endless row of the surface slid along, which only so small a cell allows."], "agreement_between_methods": ["The barrier for hopping spans 0.025 eV among these 3 methods, or 125% of their mean size.", "The adsorption energy spans 0.915 eV among these 3 methods, or 25% of their mean size.", "Of the easiest hop and exchange, the easiest hop is lower in r²SCAN+rVV10, PBEsol and RPBE.", "They agree on the sign of each energy that more than one of them gives."], "rates_per_second": {"about": "At 25, 100, 250 and 400 °C, for crossing one copy of that saddle from the site that its barrier counts from, by transition-state theory with no tunnelling or recrossing. Every method takes r²SCAN+rVV10's prefactors, which treat the adatom alone, on a held slab, as a quantum harmonic oscillator. The prefactors haven't been checked against measurements, and an error of 0.1 eV in a barrier changes a rate 49-fold at 25 °C and 5.6-fold at 400 °C.", "hopping, in the easiest direction": {"prefactor": "2.8e12, 2.8e12, 2.8e12, 2.8e12 (from vibrations of 2.0, 4.8 and 6.2 THz at the site, and 3.7 and 5.9 THz across the saddle)", "note": "The barrier is under 3 kT from 25 °C in r²SCAN+rVV10, PBEsol and RPBE. The motion is then no longer by separate hops, and the rate is only a scale.", "r²SCAN+rVV10": "1.1e12, 1.3e12, 1.6e12, 1.8e12", "PBEsol": "2.3e12, 2.4e12, 2.5e12, 2.5e12", "RPBE": "8.7e11, 1.1e12, 1.4e12, 1.6e12", "fastest_over_slowest": "2.6, 2.2, 1.7, 1.5"}, "exchange with a surface atom": {"prefactor": "2.8e12, 2.8e12, 2.8e12, 2.8e12 (assumed to be that for hopping in the easiest direction, so these rates may be tenfold off or more)", "note": "The barrier is under 3 kT from 250 °C in RPBE. The motion is then no longer by separate hops, and the rate is only a scale.", "r²SCAN+rVV10": "2.0e6, 3.4e7, 8.6e8, 5.2e9", "PBEsol": "1.1e5, 3.5e6, 1.7e8, 1.5e9", "RPBE": "2.7e10, 6.8e10, 2.0e11, 3.5e11", "fastest_over_slowest": "2.4e5, 2.0e4, 1.2e3, 2.4e2"}}, "routes_in_r²SCAN+rVV10": {"barrier for hopping, in the easiest direction": "Routes of this height span the whole plane. On the corrected potential one of them has 2 moves, of 1.4 and 1.4 Å, and advances by (2.9, 0.0) Å.", "barrier for exchange with a surface atom": "On the corrected potential the Au atom that is pushed out ends 1.9 Å from where the adatom was."}, "sites_and_saddles_in_r²SCAN+rVV10": {"lowest site": {"place": "a bridge", "nearest_neighbours_A": "2 Au at 2.55, 1 Au at 2.85, 1 Au at 2.91", "height_over_the_clean_slab's_outermost_atom_A": 1.89, "most_displaced_atom_of_the_slab": "Au, by 0.27 Å", "adatom's_Bader_charge_e": 1.24, "adatom's_Hirshfeld_moment_muB": 1.81, "cell's_moment_muB": 2.01, "change_in_the_work_function_eV": -0.99, "atoms_around_the_adatom_A": "Ti 0.00 0.00 0.00; Au 0.78 -1.43 -1.96; Au -0.85 1.39 -1.96; Au 2.02 1.17 -1.65; Au -2.08 -1.19 -1.65; Au 3.58 -1.25 -1.85; Au 0.70 3.73 -1.85; Au -0.77 -3.76 -1.85"}, "saddle of the hop": {"energy_over_the_lowest_site_eV": 0.025, "place": "0.2 Å from an hcp hollow (above an atom of the second layer)", "nearest_neighbours_A": "1 Au at 2.55, 1 Au at 2.58, 1 Au at 2.64", "height_over_the_clean_slab's_outermost_atom_A": 1.92, "most_displaced_atom_of_the_slab": "Au, by 0.15 Å", "adatom's_Bader_charge_e": 1.21, "adatom's_Hirshfeld_moment_muB": 1.86, "cell's_moment_muB": 2.0, "change_in_the_work_function_eV": -1.03, "adatom's_rough_share_of_the_motion_along_the_path": 0.65, "atoms_around_the_adatom_A": "Ti 0.00 0.00 0.00; Au -1.35 0.98 -1.93; Au 0.23 -1.71 -1.91; Au 1.68 0.91 -1.83; Au -2.61 -1.56 -1.81; Au 0.20 3.36 -1.86; Au 3.07 -1.59 -1.87"}, "saddle of the exchange": {"energy_over_the_lowest_site_eV": 0.364, "nearest_neighbours_A": "1 Au at 2.43, 2 Au at 2.53", "height_over_the_clean_slab's_outermost_atom_A": 1.68, "most_displaced_atom_of_the_slab": "Au, by 1.67 Å, with its neighbours 1 Ti at 2.43, 1 Au at 2.67, 1 Au at 2.68 Å", "adatom's_Bader_charge_e": 1.38, "adatom's_Hirshfeld_moment_muB": 1.44, "cell's_moment_muB": 1.67, "change_in_the_work_function_eV": -0.57, "adatom's_rough_share_of_the_motion_along_the_path": 0.31, "atoms_around_the_adatom_A": "Ti 0.00 0.00 0.00; Au 0.02 -2.42 -0.26; Au -1.50 1.07 -1.74; Au 1.51 1.07 -1.73; Au -2.60 -1.49 -1.51; Au 2.62 -1.49 -1.52; Au 0.01 3.49 -1.67; Au 0.01 0.11 -4.06"}, "end of the exchange": {"energy_over_the_lowest_site_eV": -1.594, "nearest_neighbours_A": "1 Au at 2.52, 2 Au at 2.73, 2 Au at 2.76, 1 Au at 2.78, 2 Au at 2.81, 2 Au at 2.99", "height_over_the_clean_slab's_outermost_atom_A": -0.18, "most_displaced_atom_of_the_slab": "Au, by 2.33 Å, with its neighbours 1 Ti at 2.52, 2 Au at 2.75 Å", "place": "in the place of the atom that it pushed out", "adatom's_Bader_charge_e": 1.63, "adatom's_Hirshfeld_moment_muB": 0.0, "change_in_the_work_function_eV": -0.16, "atoms_around_the_adatom_A": "Ti 0.00 0.00 0.00; Au 1.16 -0.66 2.14; Au -1.32 2.38 0.25; Au -2.72 -0.05 0.25; Au 0.07 1.61 -2.25; Au -1.36 -0.87 -2.25; Au 1.47 -0.85 -2.20; Au 1.49 2.37 0.24; Au -1.31 -2.48 0.24; Au 1.51 -2.57 0.18; Au 2.98 -0.03 0.18; Au -2.78 1.61 -2.26; Au 0.07 -3.34 -2.26; Au 2.93 1.61 -2.26"}, "rearranged structure": {"energy_over_the_lowest_site_eV": -1.131, "nearest_neighbours_A": "1 Au at 2.75, 3 Au at 2.77, 1 Au at 2.79, 1 Au at 2.80, 2 Au at 2.82, 1 Au at 2.84", "height_over_the_clean_slab's_outermost_atom_A": -0.15, "most_displaced_atom_of_the_slab": "Au, by 2.66 Å, with its neighbours 1 Au at 2.68, 1 Au at 2.69, 1 Au at 2.72 Å", "adatom's_Bader_charge_e": 1.57, "adatom's_Hirshfeld_moment_muB": 0.81, "cell's_moment_muB": 0.97, "change_in_the_work_function_eV": -0.18, "atoms_around_the_adatom_A": "Ti 0.00 0.00 0.00; Au -1.38 -2.37 0.28; Au 1.42 0.76 -2.25; Au 1.38 2.38 0.26; Au -1.42 0.78 -2.25; Au -1.40 2.40 0.28; Au -0.01 -1.70 -2.22; Au 2.80 -0.02 0.27; Au -2.81 -0.01 0.26; Au 1.44 -2.44 0.24; Au 0.00 3.26 -2.26; Au -2.86 -1.70 -2.25; Au 2.86 -1.70 -2.27"}}, "in_the_other_searches": {"RPBE": {"lowest site": {"place": "a bridge", "nearest_neighbours_A": "2 Au at 2.54, 1 Au at 2.81, 1 Au at 2.85", "size_of_the_adatom's_moment_muB": 1.54}, "saddle of the easiest hop": {"place": "an fcc hollow (above no atom of the second layer)", "nearest_neighbours_A": "2 Au at 2.56, 1 Au at 2.58", "size_of_the_adatom's_moment_muB": 1.57}}}, "clean_surface": {"work_function_eV": {"r²SCAN+rVV10": 5.19, "PBEsol": 5.24, "RPBE": 4.95}, "top_layer's_d_band_centre_from_the_Fermi_level_eV": {"r²SCAN+rVV10": {"Au": -3.74}}}, "free_atom": {"moment_muB": {"r²SCAN+rVV10": 4.0, "PBEsol": 4.0, "RPBE": 3.7}, "note": "Each is that method's lowest state, while the real atom has 2 unpaired electrons (by ASE's table)."}, "notes_on_the_results": {"doubts": ["The search met a structure in which the atom has gone beneath the surface, or displaced or reacted with its atoms, and which is 1.13 eV lower in r²SCAN+rVV10 and 1.57 eV lower in RPBE. So any barriers are those of a metastable adatom, and the barrier to that structure, which wasn't calculated, may be lower."]}, "run_times": ["r²SCAN+rVV10 relaxation of a bulk metal in the DFT code (1 atoms): 8 s on 8 vCPUs (AMD EPYC).", "r²SCAN+rVV10 relaxation of a clean slab (64 atoms): 371 s on 16 vCPUs (AMD EPYC).", "search for sites and paths on the learned potential PET-MAD-S v1.6.0 (65 atoms): 294 s on 8 vCPUs (AMD EPYC).", "r²SCAN+rVV10 single points that steer the search in the DFT code, 11 runs (65 atoms): 18 to 38 s each on one H100.", "search for sites and paths on the learned potential PET-OMat-S v1.0.0, corrected to the DFT points so far, 8 runs (65 atoms): 129 to 421 s each on 8 vCPUs (AMD EPYC, Intel Xeon).", "r²SCAN+rVV10 points that settle a minimum, and its search for lower states, in the DFT code, 4 runs (65 atoms): 32 to 42 s each on one H100.", "r²SCAN+rVV10 points that settle a saddle, and its search for lower states, in the DFT code, 4 runs (65 atoms): 46 to 76 s each on one H100.", "r²SCAN+rVV10 single point of a clean slab, with the search for lower states, in the DFT code (64 atoms): 568 s on 16 vCPUs (Intel Xeon 6975P-C).", "r²SCAN+rVV10 states of a free atom in the DFT code (1 atoms): 146 s on 8 vCPUs (AMD EPYC).", "r²SCAN+rVV10 single points for the adatom's vibrations in the DFT code, 2 runs (65 atoms): 48 to 59 s each on one H100.", "PBEsol relaxation of a bulk metal in the DFT code (1 atoms): 7 s on 8 vCPUs (AMD EPYC).", "PBEsol relaxation of a clean slab, 2 runs (64 atoms): 19 to 300 s each on 16 vCPUs (AMD EPYC).", "PBEsol single point of a clean slab, with the search for lower states, in the DFT code (64 atoms): 300 s on 16 vCPUs (AMD EPYC).", "PBEsol states of a free atom in the DFT code (1 atoms): 24 s on 8 vCPUs (AMD EPYC).", "PBEsol points that settle a minimum, and its search for lower states, in the DFT code (65 atoms): 28 s on one H100.", "PBEsol points that settle a saddle, and its search for lower states, in the DFT code, 3 runs (65 atoms): 35 to 51 s each on one H100.", "RPBE relaxation of a bulk metal in the DFT code (1 atoms): 7 s on 8 vCPUs (AMD EPYC).", "RPBE relaxation of a clean slab, 2 runs (64 atoms): 24 to 245 s each on 16 vCPUs (AMD EPYC).", "RPBE single point of a clean slab, with the search for lower states, in the DFT code (64 atoms): 828 s on 16 vCPUs (Intel Xeon).", "RPBE states of a free atom in the DFT code (1 atoms): 65 s on 8 vCPUs (AMD EPYC).", "RPBE points that settle a minimum, and its search for lower states, in the DFT code, 5 runs (65 atoms): 29 to 86 s each on one H100.", "RPBE points that settle a saddle, and its search for lower states, in the DFT code, 4 runs (65 atoms): 31 to 66 s each on one H100.", "RPBE single points that steer the search in the DFT code, 4 runs (65 atoms): 12 to 27 s each on one H100."]}